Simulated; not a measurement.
{"formula": "Cs3La2YSe6", "space_group": "C2/m", "property": "relaxed structure and formation energy", "method": {"name": "r²SCAN+rVV10", "program": "dft"}, "notes": ["A learned potential took the relaxation's first steps, and DFT finished it. No distortion of lower symmetry was looked for, except any that an order of spins or orbitals brings, so the crystal may be unstable against one.", "The hull is built from a list of measured and predicted phases of these elements, in the same method. Most of those were relaxed by a learned potential and then loosely by DFT, which in a few left the potential's cell as it was.", "In our tests the cohesive energies of 22 transition metals missed by 0.4 eV per atom on average, and a compound carries its elements' errors in proportion.", "A label such as Cs1 counts that element's sites, in the structure's order.", "The formation energy is relative to bcc Cs, double hcp La, hcp Y (ferromagnetic in r²SCAN+rVV10, unlike the real metal; the moments lower that metal by about 40 meV per Y atom) and trigonal Se.", "Our list of phases has no other structure of this formula, so none was compared.", "The gap in r²SCAN+rVV10 is typically 20 to 30% too narrow, by our tests."], "structure": {"cell": {"a": 7.577, "b": 13.124, "c": 8.695, "beta": 106.9}, "sites": [["Cs", "2a", 0, 0, 0], ["Cs", "4g", 0, 0.3308, 0], ["La", "4h", 0, 0.1665, 0.5], ["Y", "2d", 0, 0.5, 0.5], ["Se", "4i", 0.2425, 0, 0.6919], ["Se", "8j", 0.2243, 0.3392, 0.6906]], "relaxed_in": "r²SCAN+rVV10", "before_relaxation": {"source": "a calculated one from the Alexandria database", "space_group": "C2/m", "cell": {"a": 7.66, "b": 13.268, "c": 8.762, "beta": 106.95}, "sites": [["Cs", "2a", 0, 0, 0], ["Cs", "4g", 0, 0.3317, 0], ["La", "4h", 0, 0.1665, 0.5], ["Y", "2d", 0, 0.5, 0.5], ["Se", "4i", 0.2409, 0, 0.6896], ["Se", "8j", 0.2242, 0.3388, 0.6888]]}}, "values": {"formation_energy_eV_per_atom": -2.073, "energy_above_hull_meV_per_atom": 6, "cohesive_energy_eV_per_atom": 4.69, "band_gap_eV": 2.36, "gap_is_direct": false, "least_direct_gap_eV": 2.59, "density_g_per_cm3": 4.97, "volume_Å3_per_atom": 34.47, "magnetic_order": "none", "dimensions_of_bonding": 3, "is_polar": false, "nearest_neighbours_Å": {"Y–Se": 2.91, "La–Se": 3.02, "Cs–Se": 3.58}, "neighbours": {"Cs1": "6 Se (4 at 3.58 and 2 at 3.66 Å)", "Cs2": "6 Se (2 at 3.58, 2 at 3.59 and 2 at 3.65 Å)", "La": "6 Se at 3.02 Å [LaSe₆ octahedron, angles 83 to 95°]", "Y": "6 Se at 2.91 Å [YSe₆ octahedron, angles 87 to 93°]", "Se1": "1 Y at 2.91 Å, 2 La at 3.02 Å and 3 Cs (2 at 3.59 and 1 at 3.66 Å)", "Se2": "1 Y at 2.91 Å, 2 La at 3.02 Å and 3 Cs (2 at 3.58 and 1 at 3.65 Å)"}, "lowest_mixture_of_other_formulas": [{"formula": "CsLaSe2", "space_group": "R-3m", "share_of_atoms": 0.667, "formation_energy_eV_per_atom": -2.095, "structure_is_by_analogy": true}, {"formula": "CsYSe2", "space_group": "R-3m", "share_of_atoms": 0.333, "formation_energy_eV_per_atom": -2.045, "structure_is_by_analogy": true}], "energy_above_that_mixture_meV_per_atom": 6}, "notes_on_the_results": {"notes": ["Through its 6 Se, La shares edges with 3 La and 3 Y. Through its 6 Se, Y shares edges with 6 La. That count leaves out Cs.", "The relaxed crystal is itself among the listed phases, one from Alexandria.", "No moments survive from a start with parallel spins.", "The band gap is indirect, from Γ to the zone-boundary point k = (0, 1, 0). The least direct gap lies at a point near k = (0.5, 0.34, −0.49). Here k is in the reciprocal axes of the conventional cell."], "on_the_method": {"known_error": "On compounds with a large volume per atom in our tests, it missed measured formation enthalpies by 0.06 eV per atom and volumes by 1.7% on average. Its competing phases and elements may have used any of our builds. Put on one zero, their energies agreed within 0.13 meV per atom in nine of ten, but about one magnetic run in fifty ended in another state."}}, "run_times": {"relaxation_and_ground_state": ["The learned potential PET-MAD, first guess at the structure, which DFT may not use (12 atoms): 22 s on 4 vCPUs (Intel Xeon).", "r²SCAN+rVV10 single point (12 atoms, 3×3×3 k-mesh, spin-polarised): 30 s on 4 vCPUs (Intel Xeon).", "r²SCAN+rVV10 single point (12 atoms, 100 k-points): 11 s on 16 vCPUs (Intel Xeon).", "r²SCAN+rVV10 relaxation (12 atoms, 3×3×3 k-mesh, 5 steps): 8 s on 16 vCPUs (Intel Xeon).", "r²SCAN+rVV10 single point with band energies, 3 runs (12 atoms, 3×3×3 k-mesh): from 9 s (bands at 33 k-points) to 15 s (bands at 73 k-points) on 16 vCPUs (Intel Xeon), summing to 34 s.", "Together these used 18 vCPU-minutes."]}}